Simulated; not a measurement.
{"formula": "Pd2AgBi2", "space_group": "Immm", "property": "plasma frequency and Fermi velocity", "method": {"name": "r²SCAN", "program": "The DFT code and BoltzTraP2 26.3.1", "known_error": "In our tests on 28 metals, its plasma frequencies missed the measured ones by 13% in the median and were mostly too high, most of all in the magnets Fe and FeSn, at 1.7 and 2.6 times the measured."}, "notes": ["BoltzTraP2 interpolated the bands from 6141 irreducible k-points. The sums over the Fermi surface are at 300 K, without spin–orbit coupling. The plasma frequency is Drude's, unscreened. All electrons are taken to have one mean free path λ, which isn't calculated. Correlations that make electrons heavier are left out."], "structure": {"cell": {"a": 4.134, "b": 6.244, "c": 8.151}, "sites": [["Pd", "4g", 0, 0.2803, 0], ["Ag", "2b", 0, 0.5, 0.5], ["Bi", "4i", 0, 0, 0.2935]], "relaxed_in": "r²SCAN", "starting_structure": "a calculated one from the Alexandria database"}, "values": {"plasma_frequency_eV": 5.15, "rms_fermi_velocity_1e5_m_per_s": 7.2, "resistivity_times_mean_free_path_1e-16_ohm_m2": 14.2, "lowest_plasma_frequency_eV": 4.23, "highest_plasma_frequency_eV": 6.4, "resistivity_times_mean_free_path_along_best_axis_1e-16_ohm_m2": 9.82, "resistivity_times_mean_free_path_along_worst_axis_1e-16_ohm_m2": 19.0}, "ground_state": {"method": "r²SCAN", "program": "dft", "energy_above_hull_meV_per_atom": 117, "magnetic_order": "none"}, "notes_on_the_results": {"notes": ["The plasma frequency is 6.40 eV along c, 4.55 along a and 4.23 along b, with a root mean square of 5.15. On their own k-mesh, these sums have 0.41 states per eV and atom at the Fermi level.", "The resistivity times λ is 9.82 × 10⁻¹⁶ Ω m² along c, 17.4 along a and 19.0 along b, with a harmonic mean of 14.2."]}, "run_times": {"this_property": ["r²SCAN single point with band energies, 6 runs (5 atoms, 576 k-points): from 14 s (bands at 331 k-points) to 70 s (bands at 320 k-points) on 4 vCPUs (Intel Xeon), summing to 4.2 min.", "r²SCAN single point with band energies, 7 runs (5 atoms, 576 k-points): from 12 s (bands at 832 k-points) to 21 s (bands at 1,535 k-points) on 16 vCPUs (Intel Xeon), summing to 2.0 min.", "BoltzTraP2, band interpolation and Boltzmann transport, 4 runs (5 atoms): from 9 s (3 bands, 136 irreducible k-points) to 37 s (4 bands, 2,178 irreducible k-points) on 4 vCPUs (AMD EPYC), summing to 71 s.", "BoltzTraP2, band interpolation and Boltzmann transport (5 atoms, 4 bands, 6,141 irreducible k-points): 1.7 min on 32 vCPUs (AMD EPYC).", "Together these used 1.8 vCPU-hours."]}}